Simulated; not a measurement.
{"title": "Bi in place of Sb, by its depth in AlSb(110)", "sort": "surface segregation", "process": "epitaxy on AlSb from the vapour, or its doping, pretreatment or contamination", "equation": "Bi (deep) + Sb (shallow) → Bi (shallow) + Sb (deep)", "surface": "AlSb(110): unreconstructed, and the face of cleavage rather than the usual one of growth. It is clean.", "series": [{"series": "surface segregation, as the crystal changes (dopant: Bi; its sublattice: anion sites; face: (110); cover: none)", "what_changes": "the crystal", "here": "AlSb"}, {"series": "surface segregation, as the dopant changes (its sublattice: anion sites; crystal: AlSb; face: (110); cover: none)", "what_changes": "the dopant", "here": "Bi"}], "method": {"slab": "The slab has 9 atomic layers, and was built at the bulk's r²SCAN+rVV10 lattice constants. Its lowest layer is held, as is the underside's ending of H. The top's reconstruction and cover were chosen, and weren't tested against others. The dopant was relaxed from the lattice's sites. No other form, such as an interstitial, was searched for. For this record DFT relaxed all but the 24 held atoms of the slab's 120 (Al₅₄BiSb₅₃H₁₂), in a periodic cell of 13.06 by 12.32 Å at 90° (1.61 nm²) that is 32.5 Å high.", "dft": "Plane-wave PAW DFT in our DFT code, with a cutoff of 510 eV (around which the plane waves fade out), a 2×2 mesh of k-points shifted from Γ by 0.5 and 0.5 of a step, Gaussian smearing of 0.02 eV and a dipole correction. Structures were converged on r²SCAN+rVV10's own forces, to 0.03 eV/Å unless a doubt says otherwise, by our optimiser, in which a learned potential only chooses the next point. Each energy is then a single point with a search for lower electronic states, magnetic ones included. The values in HSE06-D3(BJ), rev-vdW-DF2, RPBE and ωB97M-V are such single points on r²SCAN+rVV10's structures, and not those methods' own minima or saddles. RPBE has no dispersion term, so can put a state that dispersion binds, as it does a large adsorbed molecule, far too high.", "search": "Each slab was relaxed by DFT from the built lattice, with no search for rebuilt forms, so a lower form may exist."}, "known_errors": ["This sort of step missed our check against measurements. Against 6 measured segregation enthalpies on Si(001) and Ge(001), r²SCAN+rVV10 was off by 0.29 eV on average (53% of their mean size), and too low in 4. On the same structures the error was 0.30 eV (53%) in HSE06-D3(BJ), 0.26 eV (47%) in rev-vdW-DF2, 0.28 eV (51%) in RPBE. Of 9 differences over 0.3 eV between those cases, r²SCAN+rVV10 had the right sign in 8, and was off by 0.39 eV (72%) on average. The references are all one laboratory's, from growth that may not have reached equilibrium, and no compound was checked.", "On our structures, mostly of non-metals, VASP's single points repeated 133 of r²SCAN+rVV10's barriers to 0.008 eV on average (1% of their mean size), and 159 reaction energies to 0.012 eV (1%). A finer k-mesh moved such values by under 0.01 eV on average (under 1%), and by 0.17 eV at most.", "Segregation energies can depend more on the k-mesh than that average, where the dopant gives a carrier. A dopant can also give its carrier to the surface's own states, and its energy then needn't have levelled off by the deep reference's layer.", "Energies are electronic ones, extrapolated to no smearing, with no zero-point, thermal or entropy terms and no spin–orbit coupling. They hold for this slab and coverage, and the slab's size wasn't varied for this case."], "values": [{"quantity": "segregation energy to the top atomic layer", "definition": "The neutral slab's energy with the Bi atom there, less that with it in the sixth atomic layer, so it's negative where the shallower site is favoured. There is one Bi atom to 161 Å² of the face, so neither state is the dilute bulk's.", "eV": {"r²SCAN+rVV10": -0.3, "HSE06-D3(BJ)": -0.29, "rev-vdW-DF2": -0.31, "RPBE": -0.33, "ωB97M-V": -0.28}, "agreement": "The slab's 4 methods with dispersion agree on the sign, and span 0.03 eV, or 10% of r²SCAN+rVV10's value. RPBE, without dispersion, has the same sign as r²SCAN+rVV10."}, {"quantity": "segregation energy to the second atomic layer", "definition": "As for the value before, at this site.", "eV": {"r²SCAN+rVV10": -0.03, "HSE06-D3(BJ)": -0.01, "rev-vdW-DF2": -0.03, "RPBE": -0.03, "ωB97M-V": -0.02}, "agreement": "The slab's 4 methods with dispersion agree on the sign, and span 0.02 eV."}, {"quantity": "segregation energy to the third atomic layer", "definition": "As for the value before, at this site.", "eV": {"r²SCAN+rVV10": -0.03, "HSE06-D3(BJ)": -0.02, "rev-vdW-DF2": -0.03, "RPBE": -0.04, "ωB97M-V": -0.03}, "agreement": "The slab's 4 methods with dispersion agree on the sign, and span 0.01 eV."}, {"quantity": "segregation energy to the fourth atomic layer", "definition": "As for the value before, at this site.", "eV": {"r²SCAN+rVV10": 0.0, "HSE06-D3(BJ)": 0.0, "rev-vdW-DF2": -0.01, "RPBE": -0.01, "ωB97M-V": 0.0}, "agreement": "The slab's 4 methods with dispersion span 0.01 eV."}], "states": {"about": "All of these are r²SCAN+rVV10's, unless a key names another method. An atom's number is its place in the cell, and a bonded neighbour is any atom within about 1.3 times the sum of the covalent radii, which at a saddle can be a mere contact. A slab's gap and edges are those of the whole thin slab at its k-points, surface states and underside included, so they aren't the material's own. Those points omit Γ, so they can overstate even the slab's gap, and serve only to compare states. The dipole is the whole cell's, and is positive where its positive end is on top.", "each": [{"state": "Bi in the top atomic layer", "formula": "Al₅₄BiSb₅₃H₁₂", "forms_relaxed_by_dft": 1, "bonded_neighbours_Å": {"Bi4": "Al8 2.72, Al7 2.72, Al16 2.77"}, "bader_charges_e": {"Bi4": -1.3}, "gap_eV": {"r²SCAN+rVV10": 1.29, "HSE06-D3(BJ)": 1.61}, "band_edges_from_the_vacuum_eV": {"r²SCAN+rVV10": {"highest_filled": -5.19, "lowest_empty": -3.9}, "HSE06-D3(BJ)": {"highest_filled": -5.34, "lowest_empty": -3.73}}, "dipole_e_Å": 0.17, "positions_Å": "Bi4 2.18 4.30 25.21; Al7 -0.02 5.62 24.31; Al8 4.37 5.62 24.31; Al16 2.18 3.04 22.74"}, {"state": "Bi in the second atomic layer", "formula": "Al₅₄BiSb₅₃H₁₂", "forms_relaxed_by_dft": 1, "bonded_neighbours_Å": {"Bi20": "Al8 2.70, Al22 2.73, Al23 2.73, Al32 2.74"}, "bader_charges_e": {"Bi20": -1.64}, "gap_eV": {"r²SCAN+rVV10": 1.27, "HSE06-D3(BJ)": 1.59}, "band_edges_from_the_vacuum_eV": {"r²SCAN+rVV10": {"highest_filled": -5.22, "lowest_empty": -3.95}, "HSE06-D3(BJ)": {"highest_filled": -5.37, "lowest_empty": -3.79}}, "dipole_e_Å": 0.14, "positions_Å": "Al8 4.35 5.55 24.35; Bi20 4.35 7.65 22.65; Al22 2.13 9.24 22.76; Al23 6.58 9.24 22.76; Al32 4.35 6.05 20.42"}, {"state": "Bi in the third atomic layer", "formula": "Al₅₄BiSb₅₃H₁₂", "forms_relaxed_by_dft": 1, "bonded_neighbours_Å": {"Bi28": "Al40 2.73, Al31 2.73, Al32 2.73, Al16 2.75"}, "bader_charges_e": {"Bi28": -1.65}, "gap_eV": {"r²SCAN+rVV10": 1.28, "HSE06-D3(BJ)": 1.59}, "band_edges_from_the_vacuum_eV": {"r²SCAN+rVV10": {"highest_filled": -5.22, "lowest_empty": -3.94}, "HSE06-D3(BJ)": {"highest_filled": -5.37, "lowest_empty": -3.78}}, "dipole_e_Å": 0.13, "positions_Å": "Al16 2.18 3.00 22.82; Bi28 2.18 4.51 20.51; Al31 -0.04 6.10 20.45; Al32 4.39 6.10 20.45; Al40 2.18 2.97 18.26"}, {"state": "Bi in the fourth atomic layer", "formula": "Al₅₄BiSb₅₃H₁₂", "forms_relaxed_by_dft": 1, "bonded_neighbours_Å": {"Bi44": "Al32 2.72, Al56 2.72, Al47 2.72, Al46 2.72"}, "bader_charges_e": {"Bi44": -1.67}, "gap_eV": {"r²SCAN+rVV10": 1.27, "HSE06-D3(BJ)": 1.59}, "band_edges_from_the_vacuum_eV": {"r²SCAN+rVV10": {"highest_filled": -5.22, "lowest_empty": -3.95}, "HSE06-D3(BJ)": {"highest_filled": -5.37, "lowest_empty": -3.78}}, "dipole_e_Å": 0.13, "positions_Å": "Al32 4.35 6.04 20.50; Bi44 4.35 7.61 18.28; Al46 2.14 9.19 18.30; Al47 6.57 9.19 18.30; Al56 4.35 6.04 16.07"}, {"state": "Bi in the sixth atomic layer", "formula": "Al₅₄BiSb₅₃H₁₂", "forms_relaxed_by_dft": 1, "bonded_neighbours_Å": {"Bi68": "Al80 2.71, Al56 2.72, Al71 2.72, Al70 2.72"}, "bader_charges_e": {"Bi68": -1.68}, "gap_eV": {"r²SCAN+rVV10": 1.28, "HSE06-D3(BJ)": 1.59}, "band_edges_from_the_vacuum_eV": {"r²SCAN+rVV10": {"highest_filled": -5.22, "lowest_empty": -3.95}, "HSE06-D3(BJ)": {"highest_filled": -5.37, "lowest_empty": -3.78}}, "dipole_e_Å": 0.13, "positions_Å": "Al56 4.35 6.04 16.16; Bi68 4.35 7.61 13.95; Al70 2.14 9.19 13.93; Al71 6.57 9.19 13.93; Al80 4.35 6.04 11.74"}]}, "run_times": ["r²SCAN+rVV10 relaxation in our DFT code, with the learned potential PET-MAD choosing the steps, 5 runs (120 atoms): 155 to 722 s each on 16 vCPUs (AMD EPYC, Intel Xeon).", "r²SCAN+rVV10 single point in our DFT code, with a search for lower electronic states, 5 runs (120 atoms): 284 to 1,089 s each on 16 vCPUs (AMD EPYC, Intel Xeon).", "rev-vdW-DF2 single point in our DFT code, with a search for lower electronic states, 5 runs (120 atoms): 149 to 760 s each on 16 vCPUs (AMD EPYC, Intel Xeon).", "RPBE single point in our DFT code, with a search for lower electronic states, 5 runs (120 atoms): 133 to 297 s each on 16 vCPUs (AMD EPYC, Intel Xeon).", "HSE06-D3(BJ) single point in our DFT code, with a search for lower electronic states, 5 runs (120 atoms): 34 to 37 s each on one H100.", "ωB97M-V single point in our DFT code, with a search for lower electronic states, 5 runs (120 atoms): 106 to 111 s each on one H100."]}